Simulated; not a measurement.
{"formula": "ScAu3", "space_group": "Pmmn", "property": "electron–phonon coupling and superconductivity", "method": {"name": "Harmonic phonons and their coupling to the electrons by linear response in PBEsol, with spin–orbit coupling, and then the isotropic Eliashberg equations, with an assumed μ* of 0.13, the conventional value (arXiv:cond-mat/9604124), which we take at the phonons' root mean square energy", "program": "dft", "known_error": "In our tests on 11 heavy superconductors it gave 0.4 to 3.4 times the measured transition temperatures, and typically 0.8 times."}, "notes": ["The mesh of phonons stands for a supercell 11 Å wide. The electrons' smearing of 0.4 eV, with which the phonons were calculated, can hide a weak charge-density wave. For the sums over the Fermi surface, the phonons and their coupling were interpolated onto a much denser mesh.", "A transition temperature of zero means that none was found down to 0.1 K.", "It's in PBEsol since we don't run r²SCAN's linear response with spin–orbit coupling."], "caution": "Some of these results are doubtful; see the notes after them.", "values": {"electron_phonon_coupling_lambda": 0.28, "lambda_by_the_element_that_moves": {"Sc": 0.06, "Au": 0.22}, "three_lowest_branches_share_of_lambda_percent": 27, "most_strongly_coupled_share_of_the_zone_that_gives_half_of_lambda_percent": 43, "superconducting_temperature_K": 0.0, "superconducting_temperature_at_other_mu_star_K": {"0.10": 0, "0.16": 0}, "superconducting_temperature_anisotropic_K": 0.0, "sommerfeld_coefficient_with_phonon_enhancement_mJ_per_K2_per_mol_of_formula_units": 4.7, "states_of_both_spins_at_fermi_level_per_eV_per_atom": 0.39, "plasma_energy_eV": 4.2, "root_mean_square_fermi_speed_1e6_m_per_s": 0.55, "coupling_weighted_logarithmic_mean_phonon_energy_meV": 10, "coupling_weighted_root_mean_square_phonon_energy_meV": 14, "lambda_times_mean_square_phonon_energy_meV2": 58, "phonon_energy_below_which_half_of_lambda_lies_meV": 9.4, "highest_phonon_energy_meV": 28}, "structure": {"origin_choice": 2, "cell": {"a": 4.861, "b": 5.894, "c": 5.01}, "sites": [["Sc", "2a", 0.25, 0.25, 0.1549], ["Au", "2b", 0.25, 0.75, 0.1563], ["Au", "4e", 0.25, 0.5022, 0.6618]], "relaxed_in": "r²SCAN", "starting_structure": "a calculated one from the Materials Cloud three-dimensional crystals database, as copied in the data set Massive Atomic Diversity"}, "ground_state": {"method": "r²SCAN", "program": "dft", "energy_above_hull_meV_per_atom": 10, "magnetic_order": "none"}, "notes_on_the_results": {"notes": ["The values aren't for the structure given, but for the one to which it relaxes again in PBEsol without spin–orbit coupling, where its volume is 2.9% smaller.", "With an eighth of the points on the mesh for the Fermi surface, λ comes out within 1%. The full mesh's density of states is within 3% of the converged one. The phonons' own mesh wasn't refined. At q = (0, 0.5, 0), q = (0, 0.5, 0.5), q = (0.5, 0.5, 0) and q = (0.5, 0.5, 0.5) in the reciprocal axes of the cell that is given, where a distortion would double the primitive cell, the phonons are merely interpolated, so an instability there could be missed.", "The remaining notes are on the crystal's structure and ground state.", "Learned potentials relaxed some other structures of this formula and put them higher, and DFT didn't calculate them, so one may still be lower."]}, "run_times": {"this_property": ["PBEsol single point, 2 runs (8 atoms): 8 s (72 k-points) and 19 s (588 k-points) on 4 vCPUs (Intel Xeon).", "PBEsol relaxation (8 atoms, 256 k-points, 6 steps): 31 s on 4 vCPUs (Intel Xeon).", "PBEsol+SOC DFPT electron–phonon coupling with its ground state, Boltzmann resistivity and Eliashberg equations (8 atoms, 216 k-points, 8-point q-mesh, 4,096-point fine k- and q-mesh): 4.1 h on 60 vCPUs (Intel Xeon).", "Together these used 248 vCPU-hours."]}}